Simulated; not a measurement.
{"formula": "C12H19N3O5", "space_group": "C2", "property": "orbital make-up of the electronic states", "method": {"name": "r²SCAN+rVV10, with Löwdin's projections of the states", "program": "our DFT code", "known_error": "In our tests on 61 crystals, our DFT code and VASP agreed within 0.05 eV on a centre and 1 point on a share nine times in ten, but another choice of orbitals often changes a share by 10 to 60% of itself, and typically moves a centre by 0.1 eV, or by 0.3 for an early metal's d and 0.7 for a metal's p."}, "notes": ["Our DFT code projects the states on free atoms' orbitals, made orthogonal by Löwdin's method, and our own script averages over energy, so counts and shares are approximate.", "A shell's centre is the mean energy of the middle 80% of its filled states, over all its element's atoms, and its marks are the means around their 10% and 90% points. Its count includes its share of the bonds, so a formally empty shell has one too.", "Energies are from the valence-band top, and states are counted down to −12 eV. A shell may have gaps between its marks, so its centre is a mean and needn't be a level. Weight in a distant band can pull a mark far out, and the centre too.", "The shares of the highest filled and the lowest empty state are means over any states that are degenerate with them. Those within 0.3 eV can differ, since a flatter band nearby can outweigh that state.", "The rest of the states lies in shells that aren't named, such as most elements' outer s, or in no orbital, as between the atoms.", "The remaining notes are on the crystal's structure and ground state.", "In a crystal of molecules, the gap in r²SCAN+rVV10 was typically 35 to 45% narrower than by G₀W₀ in our tests."], "caution": "Some of these results are doubtful; see the notes after them.", "values": {"filled_shells": {"C 2p": {"electrons_per_atom": 2.6, "centre_eV": -5.14, "lower_mark_eV": -9.0, "upper_mark_eV": -1.8}, "H 1s": {"electrons_per_atom": 0.6, "centre_eV": -5.36, "lower_mark_eV": -9.7, "upper_mark_eV": -2.1}, "O 2p": {"electrons_per_atom": 4.7, "centre_eV": -3.54, "lower_mark_eV": -8.1, "upper_mark_eV": -0.6}, "N 2p": {"electrons_per_atom": 3.7, "centre_eV": -4.68, "lower_mark_eV": -10.0, "upper_mark_eV": -0.5}}, "shares_within_0.3_eV_of_the_valence_band_top_percent": {"C 2p": 36, "N 2p": 31, "O 2p": 28, "H 1s": 2, "the rest": 2}, "shares_within_0.3_eV_of_the_conduction_band_bottom_percent": {"C 2p": 60, "N 2p": 28, "H 1s": 5, "O 2p": 1, "the rest": 5}, "shares_of_the_highest_filled_state_percent": {"C 2p": 39, "O 2p": 29, "N 2p": 29, "H 1s": 1, "the rest": 2}, "shares_of_the_lowest_empty_state_percent": {"C 2p": 59, "N 2p": 27, "H 1s": 6, "O 2p": 1, "the rest": 7}}, "structure": {"cell": {"a": 16.504, "b": 7.653, "c": 11.967, "beta": 120.1}, "sites": [["C", "4c", 0.0407, 0.0104, 0.2097], ["C", "4c", 0.0587, 1, 0.8137], ["C", "4c", 0.1054, 0.4764, 0.8415], ["C", "4c", 0.1306, 0.467, 0.547], ["C", "4c", 0.1292, 0.982, 0.9574], ["C", "4c", 0.1465, 0.4647, 0.0575], ["C", "4c", 0.1481, 0.7926, 0.5192], ["C", "4c", 0.1784, 0.3474, 0.6656], ["C", "4c", 0.1922, 0.6297, 0.5953], ["C", "4c", 0.2263, 0.4785, 0.7783], ["C", "4c", 0.2302, 0.9768, 0.9927], ["C", "4c", 0.2433, 0.4738, 0.0979], ["H", "4c", 0.0475, 0.1178, 0.1545], ["H", "4c", 0.0606, 0.8887, 0.1818], ["H", "4c", 0.05, 0.4564, 0.1188], ["H", "4c", 0.0608, 0.501, 0.528], ["H", "4c", 0.0638, 0.4198, 0.3625], ["H", "4c", 0.065, 0.8889, 0.7608], ["H", "4c", 0.0908, 0.0338, 0.3115], ["H", "4c", 0.0741, 0.1182, 0.7763], ["H", "4c", 0.0894, 0.8321, 0.5317], ["H", "4c", 0.1129, 0.8628, 0.9934], ["H", "4c", 0.1191, 0.0907, 0.009], ["H", "4c", 0.1218, 0.7654, 0.4167], ["H", "4c", 0.1288, 0.2614, 0.6736], ["H", "4c", 0.1696, 0.4523, 0.2391], ["H", "4c", 0.1994, 0.9486, 0.176], ["H", "4c", 0.2056, 0.9714, 0.8005], ["H", "4c", 0.2244, 0.1483, 0.6115], ["H", "4c", 0.2327, 0.4022, 0.447], ["H", "4c", 0.2583, 0.6046, 0.5964], ["O", "4c", 0.0472, 0.4838, 0.7241], ["O", "4c", 0.126, 0.3898, 0.4368], ["O", "4c", 0.2098, 0.6495, 0.7243], ["O", "4c", 0.2129, 0.9336, 0.5622], ["O", "4c", 0.2516, 0.2519, 0.6655], ["N", "4c", 0.0804, 0.4684, 0.9322], ["N", "4c", 0.1195, 0.451, 0.1448], ["N", "4c", 0.2012, 0.4736, 0.8783]], "relaxed_in": "r²SCAN+rVV10", "starting_structure": "a measured one from the Crystallography Open Database"}, "ground_state": {"method": "r²SCAN+rVV10", "program": "our DFT code", "energy_above_hull_meV_per_atom": 173, "magnetic_order": "none"}, "notes_on_the_results": {"notes": ["What a shell has below the lowest energy that is counted, as in the 2s bands of N, O and F, is left out, so its count can be short. That limit may run through a band here, so the marks and centres of N 2p may depend on it.", "The remaining notes are on the crystal's structure and ground state.", "Its volume ends 5% smaller than in the measured structure from which it began. The calculation leaves out thermal and zero-point expansion."]}, "run_times": {"this_property": ["Our DFT code, r²SCAN+rVV10 single point with density of states (78 atoms, 4×4×4 k-mesh, 9×9×9 k-mesh for the density of states): 19 min on 16 vCPUs (Intel Xeon)."]}}